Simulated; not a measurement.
{"formula": "TiWIr6", "space_group": "P-6m2", "property": "optical response and colour of a metal", "method": {"name": "r²SCAN", "program": "dft", "known_error": "In our tests on 21 metals, its reflectance near 633 nm missed the measured one by 4 percentage points in the median, but by 19 to 28 in copper, TiN and AuAl₂, and in an earlier test by 38 in VN."}, "notes": ["The spectrum is that of independent particles, without local fields or spin–orbit coupling. The free electrons' damping isn't calculated, but taken as 0.1 eV. The transitions between bands are smeared by 0.1 eV, and their lifetimes, which would smooth peaks and dips, are left out.", "A reflectance is a flat surface's at normal incidence, and the colour is that of its mirror reflection in daylight. They and ε are means over polarisations. The film is free-standing and has that mean ε, and the sunlight is AM1.5G. The sphere is far smaller than the wavelength, and a value for a range is a mean over photon energy.", "The lowest plasmon is taken as the first energy at which ε₁ rises through zero with an ε₂ under 2, or under 5 if that zero is sharp. The strongest peak of energy loss can lie far higher. Over 8 eV ε₁ often grazes zero, so the plasmon can be many eV wide, and another zero could have counted. Its energy hasn't been tested against measurement."], "structure": {"cell": {"a": 5.488, "c": 4.402}, "sites": [["Ti", "1a", 0, 0, 0], ["W", "1d", "1/3", "2/3", 0.5], ["Ir", "3j", 0.5005, 0.4995, 0], ["Ir", "3k", 0.8314, 0.1686, 0.5]], "relaxed_in": "r²SCAN", "starting_structure": "a calculated one from the Open Quantum Materials Database"}, "values": {"unscreened_plasma_energy_of_free_electrons_eV": 4.83, "least_unscreened_plasma_energy_over_polarisations_eV": 4.45, "polarisation_of_plasmon_and_onset": "along c", "lowest_plasmon_eV": 13.49, "interband_onset_eV": null, "reflectance_percent": {"450 nm": 63, "550 nm": 59, "633 nm": 57, "650 nm": 57}, "permittivity_at_633_nm": {"ε1": 21, "ε2": 33}, "interband_ε2": {"0.5 eV": 33, "0.75 eV": 33, "1 eV": 28, "1.25 eV": 27, "1.5 eV": 32, "2 eV": 33, "3 eV": 38, "5 eV": 13}, "colour_CIELAB": {"L*": 81, "a*": 0, "b*": -4, "C*": 4}, "sunlight_absorbed_by_an_opaque_piece_percent": 40, "daylight_through_a_10_nm_film_percent": 10, "width_of_hyperbolic_range_eV": 0.0, "absorption_of_a_small_sphere_in_water_um2_per_um3": {"400 to 700 nm": 5.5, "700 to 1350 nm": 3.1}, "mean_interband_ε2_from_800_to_2500_nm": 30}, "ground_state": {"method": "r²SCAN", "program": "dft", "energy_above_hull_meV_per_atom": 0, "magnetic_order": "none"}, "notes_on_the_results": {"notes": ["The free electrons' plasma energy is 4.83 eV (4.4 across c and 5.5 along c). The plasmon is given for light polarised along c, where the crystal conducts best. That polarisation's ε₁ first rises through zero at 0.94 eV, but with an ε₂ of 23 that is too damped to count as a plasmon. The lowest zero that is sharp, or has little loss, is the plasmon at 13.49 eV.", "Up to 8 eV, the mean ε₂ of the transitions between bands has a local peak of 43 at 2.6 eV. For light polarised along c, the ε₂ of the transitions between bands is already over 1 at 0.3 eV, the lowest energy that is looked at, so no onset is given. A clear window, in which it stays under 1 just above the plasmon, is looked for only where the plasmon lies under 5 eV.", "At 633 nm, depending on the polarisation, it reflects 57% across c and 59% along c, a contrast of 2 points.", "The absorption of a small sphere of it in water has no strong, clear peak between 0.5 and 5 eV, but rises to 34 μm² per μm³ by 5 eV. The sphere's plasmon needs ε₁ near −3.5 and a small ε₂.", "From 2.68 eV to 3.18 eV, ε₁ is negative for one polarisation and positive for another, and that is the widest of several such stretches. But to count as hyperbolic it has to be larger in size than ε₂ in both, and no such range is 0.05 eV wide. Within that stretch it comes nearest at 2.88 eV, where ε is 6.9 + 41i across c and −6.6 + 40i along c."]}, "run_times": {"this_property": ["r²SCAN single point with independent-particle optics (8 atoms, 640 k-points, 141 bands, k·p interpolation between the k-points): 1.7 min on 4 vCPUs (AMD EPYC)."]}}